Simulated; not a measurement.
{"formula": "ZrRhAu2", "space_group": "I4/mmm", "property": "relaxed structure and formation energy", "method": {"name": "r²SCAN", "program": "our DFT code", "known_error": "On alloys and other crystals with few anions or none in our tests, it missed measured formation enthalpies by 0.05 eV per atom and volumes by 1.5% on average. Its competing phases and elements may have used any of our builds. Put on one zero, their energies agreed within 0.13 meV per atom in nine of ten, but about one magnetic run in fifty ended in another state."}, "notes": ["A learned potential took the relaxation's first steps, and DFT finished it. No distortion of lower symmetry was looked for, except any that an order of spins or orbitals brings, so the crystal may be unstable against one.", "The values with spin–orbit coupling rest on a further run, with no atom moved. All the others leave it out. In our tests on six compounds, our DFT code and VASP differed by 0.01 eV per atom on average in the coupling's effect on the formation energy.", "The hull is built from a list of measured and predicted phases of these elements, in the same method. Most of those were relaxed by a learned potential and then loosely by DFT, which in a few left the potential's cell as it was.", "In our tests the cohesive energies of 22 transition metals missed by 0.4 eV per atom on average, and a compound carries its elements' errors in proportion.", "The states at the Fermi level are averaged over about 0.1 eV.", "The formation energy is relative to ω-Zr (lower in r²SCAN than its usual form), fcc Rh and fcc Au."], "values": {"formation_energy_eV_per_atom": -0.63, "energy_above_hull_meV_per_atom": 5, "cohesive_energy_eV_per_atom": 5.12, "band_gap_eV": 0.0, "states_at_fermi_level_per_eV_per_atom": 0.29, "unenhanced_sommerfeld_coefficient_mJ_per_K2_per_mol_of_atoms": 0.68, "density_g_per_cm3": 14.37, "volume_Å3_per_atom": 16.99, "magnetic_order": "none", "formation_energy_with_spin_orbit_eV_per_atom": -0.656, "band_gap_with_spin_orbit_eV": 0.0, "states_at_fermi_level_with_spin_orbit_per_eV_per_atom": 0.29, "dimensions_of_bonding": 3, "is_polar": false, "nearest_neighbours_Å": {"Au–Au": 2.76, "Zr–Rh": 2.76}, "neighbours": {"Zr": "4 Rh at 2.76 Å and 8 Au at 2.96 Å [cuboctahedron]", "Rh": "4 Zr at 2.76 Å and 8 Au at 2.96 Å [cuboctahedron]", "Au": "4 Au at 2.76 Å, 4 Zr at 2.96 Å and 4 Rh at 2.96 Å [cuboctahedron]"}, "shortest_distances_of_other_pairs_Å": {"Zr–Zr": 3.9, "Rh–Rh": 3.9}, "lowest_mixture_of_other_formulas": [{"formula": "ZrAu3", "space_group": "Pmmn", "share_of_atoms": 0.5, "formation_energy_eV_per_atom": -0.548, "structure_is_from": "the Materials Project"}, {"formula": "ZrRh2Au", "space_group": "P4/mmm", "share_of_atoms": 0.5, "formation_energy_eV_per_atom": -0.722, "structure_is_from": "Alexandria"}], "energy_above_that_mixture_meV_per_atom": 5}, "structure": {"cell": {"a": 3.903, "c": 8.92}, "sites": [["Zr", "2a", 0, 0, 0], ["Rh", "2b", 0, 0, 0.5], ["Au", "4d", 0, 0.5, 0.25]], "relaxed_in": "r²SCAN", "before_relaxation": {"source": "a calculated one from the Alexandria database", "space_group": "I4/mmm", "cell": {"a": 3.954, "c": 8.934}, "sites": [["Zr", "2a", 0, 0, 0], ["Rh", "2b", 0, 0, 0.5], ["Au", "4d", 0, 0.5, 0.25]]}}, "notes_on_the_results": {"notes": ["Another structure of this formula, one built by analogy with a form of HfRhAu₂, in space group P4/nmm, lies 3 meV per atom below the crystal, which counts as a tie, and its volume is about 2% larger.", "No lower state came from starting with parallel spins."]}, "run_times": {"relaxation_and_ground_state": ["The learned potential PET-MAD, first guess at the structure, which DFT may not use (4 atoms): 9 s on 4 vCPUs (Intel Xeon).", "Our DFT code, r²SCAN single point, 4 runs (4 atoms): from 4 s (512 k-points, light settings) to 9 s (512 k-points, spin-polarised, light settings) on 4 vCPUs, summing to 25 s.", "Our DFT code, r²SCAN relaxation (4 atoms, 600 k-points, 5 steps): 14 s on 4 vCPUs (Intel Xeon).", "Our DFT code, r²SCAN relaxation (4 atoms, 3,200 k-points, 5 steps): 5 s on 16 vCPUs (AMD EPYC).", "Our DFT code, r²SCAN single point with band energies (4 atoms, 600 k-points, bands at 278 k-points): 7 s on 4 vCPUs (AMD EPYC).", "Our DFT code, r²SCAN single point with density of states (4 atoms, 2,025 k-points): 8 s on 4 vCPUs (AMD EPYC).", "Our DFT code, r²SCAN+SOC single point with density of states (4 atoms, 2,025 k-points): 10 s on 16 vCPUs (Intel Xeon).", "Together these used 8.2 vCPU-minutes."]}}